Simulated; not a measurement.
{"formula": "Sc(BH4)3", "space_group": "Fm-3c", "property": "orbital make-up of the electronic states", "method": {"name": "r²SCAN, with Löwdin's projections of the states", "program": "our DFT code", "known_error": "In our tests on 61 crystals, our DFT code and VASP agreed within 0.05 eV on a centre and 1 point on a share nine times in ten, but another choice of orbitals often changes a share by 10 to 60% of itself, and typically moves a centre by 0.1 eV, or by 0.3 for an early metal's d and 0.7 for a metal's p."}, "notes": ["Our DFT code projects the states on free atoms' orbitals, made orthogonal by Löwdin's method, and our own script averages over energy, so counts and shares are approximate.", "A shell's centre is the mean energy of the middle 80% of its filled states, over all its element's atoms, and its marks are the means around their 10% and 90% points. Its count includes its share of the bonds, so a formally empty shell has one too.", "Energies are from the valence-band top, and states are counted down to −12 eV, or −17 for Sc 3d and B 2p. A shell may have gaps between its marks, so its centre is a mean and needn't be a level. Weight in a distant band can pull a mark far out, and the centre too.", "The shares of the highest filled and the lowest empty state are means over any states that are degenerate with them. Those within 0.3 eV can differ, since a flatter band nearby can outweigh that state.", "The rest of the states lies in shells that aren't named, such as most elements' outer s, or in no orbital, as between the atoms. Most metals' empty p shells aren't projected on, so their neighbours' counts and shares take in part of that weight.", "The d shell of Sc is wide enough to take in part of the neighbours' states, so its weight in the filled states can be too high.", "The remaining notes are on the crystal's structure and ground state.", "The gap in r²SCAN is typically 20 to 30% too narrow, by our tests."], "values": {"filled_shells": {"Sc 3d": {"electrons_per_atom": 1.5, "centre_eV": -2.18, "lower_mark_eV": -5.6, "upper_mark_eV": -0.7}, "B 2p": {"electrons_per_atom": 2.7, "centre_eV": -1.71, "lower_mark_eV": -3.0, "upper_mark_eV": -0.4}, "H 1s": {"electrons_per_atom": 0.9, "centre_eV": -2.86, "lower_mark_eV": -7.3, "upper_mark_eV": -0.5}}, "shares_within_0.3_eV_of_the_valence_band_top_percent": {"H 1s": 51, "B 2p": 46, "Sc 3d": 2, "the rest": 1}, "shares_within_0.3_eV_of_the_conduction_band_bottom_percent": {"Sc 3d": 77, "B 2p": 21, "H 1s": 1, "the rest": 1}, "shares_of_the_highest_filled_state_percent": {"H 1s": 51, "B 2p": 48, "the rest": 1}, "shares_of_the_lowest_empty_state_percent": {"Sc 3d": 75, "B 2p": 24}}, "structure": {"cell": {"a": 10.419}, "sites": [["Sc", "8b", 0, 0, 0], ["B", "24c", 0.25, 0, 0], ["H", "96i", 0, 0.0974, 0.1848]], "relaxed_in": "r²SCAN", "starting_structure": "a calculated one from the Alexandria database"}, "ground_state": {"method": "r²SCAN", "program": "our DFT code", "energy_above_hull_meV_per_atom": 0, "magnetic_order": "none"}, "run_times": {"this_property": ["Our DFT code, r²SCAN single point with density of states (32 atoms, 4×4×4 k-mesh, 9×9×9 k-mesh for the density of states): 5 s on 16 vCPUs (AMD EPYC)."]}}